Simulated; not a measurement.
{"formula": "CsNaTl2Cl4", "space_group": "Imma", "property": "electric field gradients and quadrupole couplings", "method": {"name": "r²SCAN+rVV10", "program": "dft", "known_error": "In our tests on 74 crystals, 83 quadrupole couplings of various elements lay typically 10% from the measured ones, and within 25% four times in five, though small ones can be far off."}, "notes": ["The gradients are for atoms at rest. Vzz is the tensor's principal value of largest size. A coupling is the size of eQVzz/h, for the isotope's tabulated quadrupole moment Q (Stone, IAEA, INDC(NDS)-0833, 2021). A site's number counts its element's sites in the structure's order.", "Spin–orbit coupling is left out, which can move the gradients at and beside Tl. In our tests it moved some heavy elements' by next to nothing, and Bi's in Bi₂Se₃ by over half.", "We haven't compared a gradient at Tl1 and Tl2 with measurement, so the known error doesn't cover it.", "The remaining notes are on the crystal's structure and ground state.", "Without spin–orbit coupling, the gap in r²SCAN+rVV10 of a halide of Tl or Pb is typically about 10% too narrow.", "With spin–orbit coupling a gap in r²SCAN+rVV10 is usually too narrow, so it needn't be nearer the real one than the gap without."], "structure": {"cell": {"a": 9.04, "b": 8.959, "c": 12.765}, "sites": [["Cs", "4c", 0.25, 0.25, 0.25], ["Na", "4a", 0, 0, 0], ["Tl", "4b", 0, 0, 0.5], ["Tl", "4d", 0.25, 0.25, 0.75], ["Cl", "8h", 0, 0.0144, 0.7737], ["Cl", "8i", 0.2334, 0.25, 0.9936]], "relaxed_in": "r²SCAN+rVV10", "starting_structure": "a calculated one from the Alexandria database"}, "values": {"sites": {"Cs": {"Vzz_1e21_V_per_m2": 6.14, "asymmetry": 0.48, "isotope": "133Cs", "quadrupole_coupling_size_MHz": 0.509, "highest_NQR_line_MHz": 0.107}, "Na": {"Vzz_1e21_V_per_m2": -0.53, "asymmetry": 0.25, "isotope": "23Na", "quadrupole_coupling_size_MHz": 1.32, "highest_NQR_line_MHz": 0.67}, "Tl1": {"Vzz_1e21_V_per_m2": 6.55, "asymmetry": 0.38}, "Tl2": {"Vzz_1e21_V_per_m2": -5.03, "asymmetry": 0.39}, "Cl1": {"Vzz_1e21_V_per_m2": 2.88, "asymmetry": 0.19, "Vzz_axis": "towards a neighbouring Na", "isotope": "35Cl", "quadrupole_coupling_size_MHz": 5.7, "highest_NQR_line_MHz": 2.87}, "Cl2": {"Vzz_1e21_V_per_m2": -2.8, "asymmetry": 0.09, "Vzz_axis": "along its bonds to Cs and Tl", "isotope": "35Cl", "quadrupole_coupling_size_MHz": 5.54, "highest_NQR_line_MHz": 2.77}}}, "ground_state": {"method": "r²SCAN+rVV10", "program": "dft", "energy_above_hull_meV_per_atom": 94, "magnetic_order": "none"}, "notes_on_the_results": {"notes": ["By Löwdin's projections, Cl1's p orbital along the axis of Vzz holds 1.85 electrons, and the two across it 1.82 each on average; Cl2's p orbital along the axis of Vzz holds 1.83 electrons, and the two across it 1.85 each on average. These counts move charge from anions to cations, so they compare only between sites with like neighbours, and to about 0.03 electron. In our tests an imbalance of under 0.2 electron followed the gradient poorly."]}, "run_times": {"this_property": ["r²SCAN+rVV10 single point with electric field gradients (16 atoms, 72 k-points): 39 s on 4 vCPUs (Intel Xeon).", "r²SCAN+rVV10 single point (16 atoms, 72 k-points): 54 s on 4 vCPUs (Intel Xeon).", "Together these used 6.2 vCPU-minutes."]}}